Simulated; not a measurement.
{"material": "amorphous Hf₀.₆Zr₀.₄O₂ on GaAs", "family": "amorphous insulators on silicon, germanium and other cubic channels", "design": {"channel": "GaAs", "host": "Hf", "guest": "Zr", "share": 0.4, "nitrogen": 0}, "what": "one cell of amorphous Hf₀.₆Zr₀.₄O₂", "formula": "Hf20Zr13O66", "method": "Quenched from the melt with the learned potential PET-MAD, which also gave the vibrations, and relaxed with its cell in r²SCAN (our DFT code). The gap with vibrations is from one snapshot, so its difference from the gap at rest is noisy. A gap is at Γ. It passes over one filled level for every 20 anions, and up to as many empty ones that are spread over fewer than ten atoms. The optical permittivity is from r²SCAN in VASP.", "check_against_measurements": {"summary": "This method failed its check, against internal photoemission from one group on 12 channels and photoemission from seven groups on silicon. Between channels, a change in the insulator's conduction edge over the channel's valence edge was 0.68 eV off (root mean square), where 0.5 was allowed and predicting no change gives 0.70. A change of insulator was 0.69 eV off for electrons, against 0.64, and 0.87 for holes, against 0.92. Without silica, both were about twice as far off as predicting no change. Against internal photoemission, the conduction edges of insulators other than silica lay 0.5 eV too low on silicon, on average, and 0.5 eV too high on germanium. Barriers for holes were 0.7 eV too high on average, and Al₂O₃'s and HfO₂'s on silicon 0.9 to 2.3 eV too high. Nine of the alloy channels weren't compared, SiGe among them. The channel's gap, which the barrier for electrons subtracts, is unchecked, as are the density, the permittivity and the bonds.", "properties": {}}, "caveats": ["By our own rule, a cell is partly crystallised if its cations' strongest Bragg peak is over half a perfect crystal's. Glassy ones have 0.15 to 0.4 of it, and some lie between.", "The hybrid's gaps of these glasses can miss those of real films by about 2 eV either way. Silica's is 9.9 eV against a measured 8.9 (Afanas'ev and Stesmans, 2000)."], "quench_ps": 14.4, "partly_crystallised": false, "density_g_cm3": 7.442, "optical_permittivity_zz": 4.297, "gap_ev": {"r2scan": 3.902, "hse06": 4.966, "dielectric_dependent_pbe0": 5.569, "dielectric_dependent_pbe0_with_vibrations": 5.525}, "cations": {"Hf": {"anions_around": 6.4, "median_bond_angstrom": 2.098}, "Zr": {"anions_around": 6.385, "median_bond_angstrom": 2.104}}, "largest_force_left_ev_angstrom": 0.021, "structure_from_learned_potential": {"lattice_angstrom": [[10.926, 0.0, 0.0], [0.0, 10.926, 0.0], [0.0, 0.0, 10.926]], "sites_fractional": [["O", 0.3299, 0.7829, 0.1634], ["Hf", 0.1146, 0.1332, 0.2514], ["Hf", 0.6315, 0.548, 0.0041], ["O", 0.2917, 0.1507, 0.3113], ["O", 0.7819, 0.8701, 0.725], ["O", 0.4341, 0.2534, 0.5113], ["O", 0.1403, 0.1821, 0.0698], ["Hf", 0.3717, 0.0691, 0.5746], ["O", 0.5888, 0.8236, 0.8897], ["O", 0.2513, 0.9841, 0.4564], ["Zr", 0.8597, 0.8133, 0.5521], ["O", 0.6515, 0.2478, 0.1509], ["O", 0.8878, 0.2167, 0.9988], ["O", 0.9938, 0.4887, 0.146], ["O", 0.0956, 0.6313, 0.8961], ["Hf", 0.5878, 0.8921, 0.0697], ["O", 0.1811, 0.3965, 0.957], ["O", 0.014, 0.295, 0.7817], ["Hf", 0.8167, 0.3082, 0.845], ["O", 0.5294, 0.7498, 0.6614], ["O", 0.1086, 0.5803, 0.376], ["Hf", 0.5766, 0.3268, 0.6125], ["O", 0.6381, 0.7773, 0.4255], ["O", 0.4962, 0.9727, 0.2078], ["Zr", 0.9483, 0.6218, 0.021], ["O", 0.6819, 0.3685, 0.9492], ["O", 0.0305, 0.8396, 0.5996], ["O", 0.7844, 0.6458, 0.9265], ["Zr", 0.6231, 0.397, 0.2819], ["O", 0.1594, 0.3563, 0.4544], ["Hf", 0.4904, 0.6581, 0.4941], ["Zr", 0.4244, 0.4958, 0.7911], ["O", 0.6026, 0.7031, 0.1123], ["O", 0.1825, 0.3499, 0.224], ["O", 0.4937, 0.5022, 0.6081], ["O", 0.9216, 0.3293, 0.4714], ["O", 0.21, 0.9895, 0.1672], ["Hf", 0.3394, 0.9355, 0.2944], ["O", 0.2764, 0.6745, 0.5825], ["O", 0.8822, 0.791, 0.3724], ["O", 0.5123, 0.0129, 0.6983], ["Zr", 0.4228, 0.8565, 0.8012], ["Hf", 0.263, 0.6551, 0.2896], ["O", 0.7655, 0.9715, 0.5144], ["O", 0.3619, 0.6732, 0.8579], ["Zr", 0.8662, 0.1499, 0.479], ["Hf", 0.995, 0.837, 0.2323], ["O", 0.3897, 0.2238, 0.0229], ["Zr", 0.1898, 0.5171, 0.5433], ["Zr", 0.2753, 0.0609, 0.999], ["O", 0.7537, 0.3879, 0.6888], ["Hf", 0.8338, 0.4775, 0.5448], ["O", 0.5791, 0.5737, 0.348], ["O", 0.6769, 0.1738, 0.5757], ["Zr", 0.0118, 0.4281, 0.3257], ["O", 0.7862, 0.6492, 0.6136], ["O", 0.2846, 0.8795, 0.9331], ["O", 0.4909, 0.3211, 0.7763], ["O", 0.3778, 0.7705, 0.3939], ["O", 0.9335, 0.4481, 0.924], ["Zr", 0.6397, 0.9605, 0.3669], ["Hf", 0.3216, 0.3172, 0.3759], ["O", 0.7105, 0.8789, 0.2163], ["Zr", 0.687, 0.7141, 0.7695], ["O", 0.0822, 0.7511, 0.0917], ["Hf", 0.2467, 0.7143, 0.0039], ["O", 0.0161, 0.5149, 0.6305], ["Hf", 0.1969, 0.8311, 0.5355], ["Hf", 0.0281, 0.3265, 0.0538], ["O", 0.1606, 0.0709, 0.8601], ["Hf", 0.7214, 0.686, 0.2721], ["Hf", 0.8138, 0.1278, 0.1507], ["Hf", 0.3186, 0.3869, 0.0861], ["O", 0.7534, 0.1145, 0.3274], ["O", 0.8698, 0.7161, 0.157], ["O", 0.4553, 0.4728, 0.99], ["O", 0.4676, 0.0182, 0.9557], ["Hf", 0.0872, 0.4691, 0.8049], ["O", 0.9587, 0.2585, 0.2236], ["O", 0.6983, 0.1623, 0.8325], ["Zr", 0.5745, 0.1963, 0.9827], ["O", 0.6778, 0.3865, 0.4581], ["O", 0.8565, 0.539, 0.3712], ["O", 0.7157, 0.5033, 0.1671], ["O", 0.4773, 0.0029, 0.435], ["Hf", 0.0805, 0.1384, 0.7196], ["O", 0.5929, 0.5648, 0.8217], ["O", 0.2232, 0.1659, 0.6219], ["O", 0.6933, 0.0438, 0.039], ["O", 0.442, 0.37, 0.2405], ["O", 0.3397, 0.5236, 0.4077], ["O", 0.959, 0.0091, 0.1805], ["O", 0.0175, 0.0894, 0.4066], ["Zr", 0.6967, 0.0371, 0.696], ["O", 0.2999, 0.9145, 0.6693], ["O", 0.2674, 0.5655, 0.1273], ["O", 0.9051, 0.1052, 0.6606], ["O", 0.2481, 0.4584, 0.7151], ["O", 0.1507, 0.8092, 0.3392]]}, "structure_after_r2scan": {"lattice_angstrom": [[10.618, 0.362, -0.403], [0.362, 11.215, -0.03], [-0.403, -0.03, 10.916]], "sites_fractional": [["O", 0.3268, 0.7595, 0.1706], ["Hf", 0.1361, 0.0869, 0.2788], ["Hf", 0.6252, 0.557, 0.0001], ["O", 0.2637, 0.1851, 0.374], ["O", 0.7896, 0.8549, 0.725], ["O", 0.4442, 0.2559, 0.5217], ["O", 0.1776, 0.1808, 0.1162], ["Hf", 0.3714, 0.0877, 0.5341], ["O", 0.5726, 0.8366, 0.8585], ["O", 0.2708, 0.9736, 0.4131], ["Zr", 0.8647, 0.7949, 0.5594], ["O", 0.6674, 0.2548, 0.1522], ["O", 0.9047, 0.2145, 0.0083], ["O", 0.9793, 0.4717, 0.1576], ["O", 0.0825, 0.6239, 0.9035], ["Hf", 0.6035, 0.9203, 0.0285], ["O", 0.1836, 0.3791, 0.9674], ["O", 0.0113, 0.2942, 0.7753], ["Hf", 0.8268, 0.3129, 0.8558], ["O", 0.524, 0.7447, 0.6402], ["O", 0.078, 0.5877, 0.3759], ["Hf", 0.5927, 0.3046, 0.6353], ["O", 0.5787, 0.8131, 0.3231], ["O", 0.4836, 0.9713, 0.146], ["Zr", 0.9475, 0.6076, 0.0326], ["O", 0.6914, 0.3851, 0.951], ["O", 0.0485, 0.7629, 0.5742], ["O", 0.7813, 0.6389, 0.9214], ["Zr", 0.6365, 0.384, 0.2887], ["O", 0.1577, 0.3935, 0.482], ["Hf", 0.4662, 0.6278, 0.5057], ["Zr", 0.4137, 0.487, 0.7942], ["O", 0.608, 0.7247, 0.0913], ["O", 0.1967, 0.3826, 0.2377], ["O", 0.4842, 0.4819, 0.6193], ["O", 0.9261, 0.3168, 0.4885], ["O", 0.2496, 0.9808, 0.1772], ["Hf", 0.3923, 0.8952, 0.2847], ["O", 0.2836, 0.6873, 0.6061], ["O", 0.8283, 0.7927, 0.3718], ["O", 0.5293, 0.0406, 0.6514], ["Zr", 0.3893, 0.8108, 0.777], ["Hf", 0.2244, 0.6538, 0.2804], ["O", 0.7712, 0.9607, 0.5195], ["O", 0.3297, 0.6615, 0.858], ["Zr", 0.8888, 0.1411, 0.4891], ["Hf", 0.9506, 0.8373, 0.227], ["O", 0.4043, 0.2352, 0.0446], ["Zr", 0.1508, 0.5631, 0.5577], ["Zr", 0.3129, 0.0655, 0.0246], ["O", 0.7499, 0.4026, 0.7014], ["Hf", 0.8196, 0.4664, 0.5479], ["O", 0.5853, 0.5837, 0.3793], ["O", 0.7148, 0.1727, 0.5726], ["Zr", 0.0109, 0.4143, 0.3403], ["O", 0.7704, 0.649, 0.5999], ["O", 0.3079, 0.8741, 0.9359], ["O", 0.4879, 0.3152, 0.7969], ["O", 0.3463, 0.7574, 0.4046], ["O", 0.9392, 0.4421, 0.9331], ["Zr", 0.6709, 0.9672, 0.3524], ["Hf", 0.3179, 0.3479, 0.3974], ["O", 0.7516, 0.934, 0.1796], ["Zr", 0.6841, 0.7117, 0.7622], ["O", 0.0637, 0.7517, 0.0995], ["Hf", 0.2328, 0.7247, 0.0039], ["O", 0.9934, 0.5188, 0.643], ["Hf", 0.2026, 0.8407, 0.511], ["Hf", 0.0471, 0.3123, 0.079], ["O", 0.1805, 0.085, 0.8877], ["Hf", 0.6953, 0.6764, 0.2652], ["Hf", 0.8206, 0.1209, 0.147], ["Hf", 0.3272, 0.3971, 0.1011], ["O", 0.7749, 0.1185, 0.3299], ["O", 0.8526, 0.6963, 0.1635], ["O", 0.4534, 0.4747, 0.994], ["O", 0.4833, 0.0551, 0.9298], ["Hf", 0.082, 0.4608, 0.8157], ["O", 0.9862, 0.2442, 0.248], ["O", 0.6974, 0.1899, 0.7997], ["Zr", 0.5692, 0.2169, 0.9609], ["O", 0.6654, 0.3753, 0.4735], ["O", 0.8378, 0.5093, 0.3694], ["O", 0.6776, 0.5107, 0.175], ["O", 0.4991, 0.0254, 0.3915], ["Hf", 0.1026, 0.1398, 0.7341], ["O", 0.5633, 0.5915, 0.8227], ["O", 0.2327, 0.1636, 0.6262], ["O", 0.7077, 0.0684, 0.0011], ["O", 0.4501, 0.3763, 0.2646], ["O", 0.3194, 0.5397, 0.4128], ["O", 0.9801, 0.0058, 0.1766], ["O", 0.0305, 0.0391, 0.427], ["Zr", 0.7093, 0.0347, 0.6913], ["O", 0.2933, 0.925, 0.6525], ["O", 0.248, 0.5698, 0.1152], ["O", 0.9408, 0.0736, 0.6674], ["O", 0.2349, 0.4722, 0.7188], ["O", 0.1115, 0.8071, 0.3336]]}, "run_times": ["r²SCAN and HSE06 on the channel's crystal in our DFT code (8 atoms): 46 s on 16 vCPUs (Intel Xeon).", "melt, quench and vibrations of the glass with PET-MAD, 6 runs (99 atoms): 1,323 to 3,395 s each on 4 vCPUs (AMD EPYC, Intel Xeon).", "r²SCAN relaxation of the glass in our DFT code, 6 runs (99 atoms): 97 to 280 s each on 16 vCPUs (AMD EPYC, Intel Xeon).", "levels of the glass in our DFT code, once with HSE06 and twice with dielectric-dependent PBE0, 6 runs (99 atoms): 339 to 911 s each on 16 vCPUs (AMD EPYC, Intel Xeon).", "melt and quench of the insulator on the channel with PET-MAD, 10 runs (226 atoms): 552 to 1,544 s each on 16 vCPUs (AMD EPYC, Intel Xeon).", "r²SCAN relaxation of the stack in our DFT code, 10 runs (226 atoms): 315 to 813 s each on 16 vCPUs (AMD EPYC, Intel Xeon)."]}